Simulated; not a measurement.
{"material": "amorphous SiO₂/largely crystalline HfO₂ with an oxide layer of 50% Dy and 50% Nd", "family": "dipole layers between amorphous silica and largely crystalline hafnia", "design": {"dopant": "Dy", "codopant": "Nd", "share": 50}, "added_cations_1e14_per_cm2": {"Dy": 3.63, "Nd": 3.63}, "method": "Learned potentials made this structure. NEP89 quenched the two films, and PET-MAD relaxed them, and then, with every mass set to 25 u, melted the middle of the stack at 5000 K, held it at 3200 K for 4.5 ps, cooled it to 1400 K in 9 ps and then to 100 K, and relaxed it. r²SCAN in our DFT code at 500 eV (PAW, Γ point, dipole correction) then relaxed it for up to 12 steps, towards 0.12 eV/Å. Atoms tagged 0 stayed where the potentials put them, and those tagged 2 moved as one body. The undoped stacks' and crystalline oxides' values were calculated beforehand in our DFT code, with the same PAW files. A threshold shift is the vacuum step of a blank, which is the same stack with a layer of HfO₂, less this stack's. The learned potential is poor for open 4f shells, so it melted Y in place of Dy, and only the DFT relaxation tells the two apart. There Dy is trivalent, with its 4f electrons held in the core, so their levels are left out of the gap. The learned potential is poor for open 4f shells, so it melted La in place of Nd, and only the DFT relaxation tells the two apart. There Nd is trivalent, with its 4f electrons held in the core, so their levels are left out of the gap.", "check_against_measurements": "This method missed its check: for six elements, differences between mean shifts were 0.32 V off, where 0.25 was allowed and predicting no change gives 0.44. That supports a large change's direction, and not its size. The other quantities are unchecked. Measured with Dy alone, in other stacks: about −0.25 V from a 1 nm cap, of which an unknown share reached the interface (Van Elshocht et al., Journal of Vacuum Science and Technology B 27, 209, 2009). No measured shift was compared for Nd.", "limits": "There is no silicon channel, gate metal or fixed charge, and the layer was put at the interface by hand. The potentials have no explicit long-range electrostatics. PET-MAD's energies favour large dipoles more than r²SCAN's do, so it probably exaggerates differences between layers. The slab's free faces can set its gap. The melt's height is fixed by an assumed volume for each oxide, which the added thickness mostly repeats.", "note": "This is one small glass. Its step scatters from glass to glass by 0.6 to 1.2 V, depending on the layer, so only the mean of many is a prediction. A state's shares are as our DFT code divides it among the atoms, and another division would give other shares.", "caution": "Some of these results are doubtful; see the notes after them.", "zero_of_the_shifts": "The blank only adds HfO₂ to HfO₂, which should shift nothing, yet its vacuum step lies 0.26 ± 0.05 V from that of the stack with no layer, for an unknown cause. So the zero of these shifts is unsure by about that much, and those from the blank were mostly more negative than the measured ones.", "threshold_shift_of_all_cells_V": {"mean": -0.592, "standard_error": 0.069, "cells": 128, "mean_from_the_stack_with_no_layer": -0.327}, "r2SCAN": {"vacuum_step_hafnia_less_silica_eV": -0.761, "slab_gap_eV": 4.47, "highest_filled_state_shares": {"O": 0.95, "Si": 0.0, "Hf": 0.02, "Dy": 0.02, "Nd": 0.01}, "lowest_empty_state_shares": {"O": 0.4, "Si": 0.0, "Hf": 0.6, "Dy": 0.0, "Nd": 0.0}, "threshold_shift_V": -1.242, "largest_force_left_eV_per_angstrom": 0.669, "dopants": {"Dy": {"effective_coordination_number": 5.69, "oxygen_bond_angstrom": 2.314, "share_of_its_oxygens_on_Si": 0.5, "share_of_its_oxygens_on_Hf": 0.45}, "Nd": {"effective_coordination_number": 4.84, "oxygen_bond_angstrom": 2.366, "share_of_its_oxygens_on_Si": 0.71, "share_of_its_oxygens_on_Hf": 0.18}}, "Si_O_Si_bridges": 39, "oxygens_on_one_Si": 18, "O_O_bonds": 0}, "structure_from_the_learned_potentials": {"cell_angstrom": [10.5, 10.5, 30.0], "elements": "O O Si O Si Si Si O O O O Si O O O O O O O Si O Si O Si O Si Si O O Si O Si O O O O O Si O O Si O Si Si O O Si O O O O Si Si O O O Si O Si O O O O O O O O Si O Si Si O Hf O O Hf O Hf O O Hf O Hf O O O O O Hf Hf O O Hf O O O O Hf O O Hf O O O O O O O Hf Hf O O O O Hf O Hf O Hf Hf O O Hf Hf Hf O O Hf O O Hf O Hf O O O O Hf O Hf O O O O Dy Nd O Dy Dy O Dy O Nd O O O O O O O Nd Nd O O", "tags": "01110001101101101001010101101101101111000100010111111011000110001001110122111111122221211221121121211211112212212122222112221121222221112211212111111111111111111111", "positions_angstrom": [[1.367, 3.552, 9.273], [7.875, 3.965, 10.694], [6.881, 4.911, 9.793], [5.956, 5.617, 10.95], [2.68, 0.043, 7.478], [1.785, 3.06, 7.777], [7.221, 2.867, 6.162], [5.016, 8.646, 13.337], [8.957, 10.013, 11.217], [1.906, 1.447, 7.71], [6.401, 10.094, 11.842], [3.689, 8.791, 12.399], [5.672, 4.278, 8.865], [8.242, 7.262, 16.312], [1.806, 5.781, 17.333], [3.459, 10.0, 8.824], [1.179, 4.2, 11.877], [0.466, 3.497, 6.852], [2.461, 7.602, 8.804], [2.914, 2.516, 17.667], [6.526, 1.433, 5.76], [0.811, 7.965, 13.54], [8.234, 2.994, 7.514], [7.474, 10.434, 10.688], [9.153, 5.465, 6.784], [3.195, 6.313, 16.66], [7.293, 2.703, 11.553], [6.089, 9.77, 6.994], [7.362, 1.513, 10.468], [6.034, 9.987, 13.461], [8.081, 5.749, 9.102], [10.494, 9.516, 11.089], [2.528, 2.076, 11.179], [5.876, 3.805, 6.375], [2.128, 1.274, 13.796], [0.148, 8.206, 12.02], [8.113, 4.85, 17.313], [2.138, 3.605, 10.77], [10.291, 7.312, 8.097], [7.688, 7.738, 7.572], [4.943, 3.433, 7.685], [8.286, 2.473, 12.788], [8.811, 6.591, 7.905], [9.366, 3.856, 6.632], [3.839, 0.305, 6.33], [3.804, 8.119, 10.935], [5.399, 0.698, 6.727], [3.582, 4.401, 10.876], [0.242, 9.072, 14.619], [4.736, 5.11, 13.253], [3.662, 5.106, 15.533], [7.839, 5.733, 15.964], [5.181, 4.869, 14.832], [5.242, 8.067, 8.784], [3.04, 7.746, 15.985], [4.569, 6.376, 17.567], [3.756, 8.474, 9.356], [8.5, 3.417, 5.242], [6.584, 8.789, 8.162], [5.74, 3.128, 11.856], [2.421, 8.33, 13.298], [1.533, 9.385, 7.181], [3.312, 3.668, 7.475], [7.314, 9.8, 9.211], [5.085, 0.494, 14.299], [0.505, 9.265, 9.574], [5.182, 1.82, 7.917], [2.249, 0.897, 12.229], [7.436, 10.051, 14.272], [4.957, 4.568, 11.736], [1.046, 8.33, 8.36], [0.784, 0.239, 11.834], [8.331, 9.606, 23.224], [4.833, 0.542, 24.751], [1.503, 2.922, 16.978], [1.242, 10.452, 19.241], [1.271, 9.32, 21.051], [4.94, 5.404, 19.376], [8.318, 9.348, 21.02], [4.82, 9.317, 21.091], [10.062, 2.612, 20.558], [10.078, 5.474, 22.942], [1.326, 4.355, 23.228], [3.081, 0.218, 22.939], [3.079, 5.466, 22.933], [8.73, 4.91, 14.94], [10.081, 0.223, 22.931], [6.532, 4.04, 19.229], [1.19, 5.428, 19.296], [6.581, 6.942, 24.324], [1.329, 0.54, 24.752], [8.142, 9.772, 17.314], [4.795, 10.416, 19.285], [1.326, 2.982, 24.702], [3.05, 6.137, 19.598], [8.691, 1.774, 15.914], [4.826, 2.984, 24.706], [8.314, 5.274, 19.376], [3.078, 2.94, 22.746], [4.736, 1.489, 20.682], [6.522, 2.594, 20.588], [8.328, 5.794, 24.758], [6.702, 6.608, 18.971], [10.064, 3.963, 18.987], [10.055, 9.161, 19.065], [1.36, 1.53, 20.708], [10.079, 8.197, 22.745], [6.58, 8.195, 22.741], [6.634, 7.889, 20.711], [10.08, 6.944, 24.33], [4.83, 5.792, 24.747], [4.956, 6.79, 20.876], [10.081, 2.947, 22.744], [8.402, 4.062, 21.051], [3.081, 6.939, 24.32], [3.08, 8.191, 22.737], [10.081, 1.69, 24.326], [6.582, 0.223, 22.934], [6.581, 1.688, 24.329], [3.068, 2.683, 20.655], [8.272, 1.557, 20.764], [8.331, 0.54, 24.752], [1.33, 9.605, 23.223], [3.08, 1.689, 24.33], [10.021, 7.91, 20.652], [4.723, 4.047, 21.077], [8.329, 8.236, 24.697], [3.057, 7.853, 20.691], [4.829, 8.234, 24.695], [8.332, 2.982, 24.699], [4.829, 4.351, 23.227], [6.581, 5.47, 22.936], [8.33, 4.357, 23.229], [1.185, 6.812, 20.852], [5.733, 3.421, 15.095], [8.332, 6.745, 20.907], [1.332, 8.234, 24.696], [4.831, 9.605, 23.223], [2.962, 1.257, 18.745], [8.287, 0.038, 19.243], [1.332, 5.793, 24.753], [10.012, 1.196, 18.999], [6.575, 2.944, 22.748], [1.389, 4.068, 20.939], [9.794, 3.455, 16.544], [6.335, 1.407, 16.101], [3.438, 10.346, 12.018], [2.332, 3.197, 14.848], [6.349, 8.151, 17.211], [0.519, 6.455, 13.914], [9.961, 8.669, 16.827], [0.24, 3.216, 14.526], [9.786, 4.754, 12.925], [9.985, 6.54, 18.963], [6.532, 1.221, 18.887], [3.064, 9.202, 19.188], [4.983, 9.97, 17.187], [1.205, 10.071, 17.207], [6.273, 5.966, 15.418], [6.468, 9.17, 19.181], [3.02, 9.964, 15.716], [9.497, 0.868, 14.038], [3.76, 2.068, 16.379], [3.389, 3.676, 18.757]]}, "structure_after_r2SCAN": {"cell_angstrom": [10.5, 10.5, 30.0], "elements": "O O Si O Si Si Si O O O O Si O O O O O O O Si O Si O Si O Si Si O O Si O Si O O O O O Si O O Si O Si Si O O Si O O O O Si Si O O O Si O Si O O O O O O O O Si O Si Si O Hf O O Hf O Hf O O Hf O Hf O O O O O Hf Hf O O Hf O O O O Hf O O Hf O O O O O O O Hf Hf O O O O Hf O Hf O Hf Hf O O Hf Hf Hf O O Hf O O Hf O Hf O O O O Hf O Hf O O O O Dy Nd O Dy Dy O Dy O Nd O O O O O O O Nd Nd O O", "tags": "01110001101101101001010101101101101111000100010111111011000110001001110122111111122221211221121121211211112212212122222112221121222221112211212111111111111111111111", "positions_angstrom": [[1.367, 3.552, 9.273], [7.767, 3.903, 10.712], [6.867, 4.927, 9.775], [5.941, 5.723, 10.842], [2.68, 0.043, 7.478], [1.785, 3.06, 7.777], [7.221, 2.867, 6.162], [4.614, 8.782, 13.442], [8.838, 10.236, 11.154], [1.906, 1.447, 7.71], [6.279, 9.86, 11.764], [3.408, 8.687, 12.327], [5.672, 4.278, 8.865], [8.178, 7.445, 15.719], [1.322, 6.227, 16.881], [3.459, 10.0, 8.824], [1.255, 4.04, 11.996], [0.466, 3.497, 6.852], [2.461, 7.602, 8.804], [2.607, 2.916, 17.145], [6.526, 1.433, 5.76], [0.477, 7.866, 13.292], [8.234, 2.994, 7.514], [7.307, 10.448, 10.674], [9.153, 5.465, 6.784], [2.723, 6.746, 16.217], [7.0, 2.683, 11.553], [6.089, 9.77, 6.994], [6.891, 1.491, 10.475], [5.715, 10.047, 13.311], [8.081, 5.749, 9.102], [10.333, 9.614, 11.007], [2.565, 2.039, 11.019], [5.876, 3.805, 6.375], [2.022, 1.427, 13.615], [-0.196, 8.231, 11.821], [7.873, 5.131, 16.793], [2.144, 3.583, 10.745], [10.291, 7.312, 8.097], [7.688, 7.738, 7.572], [4.943, 3.433, 7.685], [7.955, 2.28, 12.761], [8.811, 6.591, 7.905], [9.366, 3.856, 6.632], [3.839, 0.305, 6.33], [3.857, 8.064, 10.909], [5.399, 0.698, 6.727], [3.495, 4.5, 10.706], [-0.047, 9.038, 14.326], [4.488, 5.506, 12.981], [3.223, 5.55, 15.113], [7.554, 5.989, 15.438], [4.804, 5.359, 14.586], [5.242, 8.067, 8.784], [2.372, 8.169, 15.609], [4.107, 6.815, 17.077], [3.756, 8.474, 9.356], [8.5, 3.417, 5.242], [6.584, 8.789, 8.162], [5.548, 3.332, 11.875], [2.095, 8.049, 12.956], [1.533, 9.385, 7.181], [3.312, 3.668, 7.475], [7.314, 9.8, 9.211], [4.915, 0.867, 13.763], [0.505, 9.265, 9.574], [5.182, 1.82, 7.917], [2.102, 0.932, 12.09], [6.967, 9.945, 14.32], [4.828, 4.777, 11.598], [1.046, 8.33, 8.36], [0.618, 0.336, 11.741], [8.0, 9.937, 22.651], [4.502, 0.873, 24.178], [1.178, 3.363, 16.557], [0.963, 10.842, 18.707], [1.012, 9.674, 20.518], [4.595, 5.785, 18.777], [7.998, 9.708, 20.425], [4.524, 9.66, 20.496], [9.737, 2.952, 20.021], [9.748, 5.805, 22.37], [0.996, 4.686, 22.655], [2.75, 0.549, 22.367], [2.748, 5.796, 22.36], [8.129, 5.005, 14.314], [9.75, 0.554, 22.359], [6.198, 4.418, 18.671], [0.825, 5.792, 18.821], [6.25, 7.272, 23.752], [0.998, 0.871, 24.18], [8.167, 9.852, 16.789], [4.522, 10.758, 18.71], [0.995, 3.313, 24.129], [2.692, 6.449, 19.123], [8.131, 1.976, 15.764], [4.495, 3.315, 24.133], [7.947, 5.641, 18.837], [2.748, 3.271, 22.173], [4.445, 1.834, 20.1], [6.225, 2.948, 20.013], [7.997, 6.125, 24.186], [6.397, 6.982, 18.358], [9.718, 4.355, 18.515], [9.856, 9.564, 18.609], [1.044, 1.887, 20.146], [9.748, 8.528, 22.172], [6.249, 8.526, 22.169], [6.31, 8.266, 20.093], [9.75, 7.275, 23.758], [4.499, 6.123, 24.174], [4.641, 7.16, 20.278], [9.75, 3.278, 22.172], [8.032, 4.391, 20.498], [2.75, 7.27, 23.748], [2.749, 8.522, 22.164], [9.751, 2.021, 23.753], [6.251, 0.554, 22.362], [6.25, 2.019, 23.757], [2.786, 3.044, 20.097], [7.966, 1.884, 20.168], [8.0, 0.872, 24.179], [0.999, 9.936, 22.651], [2.75, 2.02, 23.757], [9.678, 8.272, 20.12], [4.4, 4.397, 20.519], [7.999, 8.567, 24.125], [2.728, 8.21, 20.125], [4.498, 8.564, 24.122], [8.001, 3.313, 24.127], [4.499, 4.682, 22.654], [6.25, 5.801, 22.363], [8.0, 4.688, 22.657], [0.825, 7.169, 20.329], [5.374, 3.942, 14.942], [7.99, 7.095, 20.357], [1.001, 8.565, 24.124], [4.5, 9.936, 22.651], [2.67, 1.639, 18.194], [8.03, 0.379, 18.6], [1.001, 6.124, 24.181], [9.713, 1.631, 18.368], [6.244, 3.274, 22.176], [1.07, 4.4, 20.403], [9.422, 3.556, 16.289], [5.829, 1.862, 15.657], [3.128, 10.221, 11.914], [1.909, 3.517, 14.326], [6.357, 8.644, 16.462], [0.074, 6.358, 13.626], [10.01, 8.489, 16.563], [-0.206, 3.119, 14.268], [9.52, 4.517, 12.663], [9.632, 6.964, 18.382], [6.246, 1.596, 18.269], [2.752, 9.57, 18.603], [4.708, 10.379, 16.617], [0.844, 10.484, 16.659], [5.948, 6.438, 15.127], [6.212, 9.564, 18.55], [2.736, 10.369, 15.37], [9.054, 0.696, 14.198], [3.385, 2.424, 15.834], [3.161, 4.054, 18.202]]}, "notes_on_the_results": {"known_limit": "Where our DFT code holds a lanthanide's 4f shell in the core, it uses pslibrary's PAW files with an added f projector. That projector was set by agreement with VASP, so a repeat in VASP isn't wholly independent. "}, "run_times": ["melt and quench of 2 cells with the learned potential PET-MAD, 64 runs (164 atoms): 3,372 to 6,911 s each on 4 vCPUs (AMD EPYC).", "r²SCAN relaxation in our DFT code, 128 runs (164 atoms): 130 to 1,704 s each on 16 vCPUs (AMD EPYC, Intel Xeon).", "HSE06 single point in our DFT code, 4 runs (164 atoms): 450 to 790 s each on 16 vCPUs (AMD EPYC)."]}